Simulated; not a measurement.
{"formula": "YbCrF5", "space_group": "C2/c", "property": "Bader charges", "method": {"name": "r²SCAN+U (U = 1 eV on Cr), with Bader's analysis of the density", "program": "our DFT code", "known_error": "In our tests on over 100 crystals, our DFT code's and VASP's mean charges of an element differed by 0.01 e in the median, and by about 0.3 e at most, in perchlorates, where our DFT code's match a calculation with all the electrons."}, "notes": ["A Bader charge is not an oxidation state: in a salt it's usually smaller, and in an alloy it also counts how the atoms share the space.", "Our own script averages the atoms' charges, and gives any maximum of the density on a bond between two like atoms of a non-metal or metalloid to those atoms.", "Electrons between the atoms, as in an electride, count as an atom's unless the density has a maximum there.", "The values leave out spin–orbit coupling.", "The remaining notes are on the crystal's structure and ground state.", "r²SCAN binds trivalent Yb too weakly, by about 0.6 eV for each Yb atom beyond its usual error, and divalent YbCl₂ by 0.4, in our tests against measurement. It also puts Yb's filled 4f levels too high, which narrows the gap of a compound of divalent Yb or closes it.", "r²SCAN+U can choose the wrong magnetic order, or give one to a crystal that really has none."], "caution": "The crystal's structure or ground state is in some doubt; see the notes after the results.", "structure": {"cell": {"a": 9.045, "b": 6.463, "c": 7.75, "beta": 115.32}, "sites": [["Yb", "4e", 0, 0.4507, 0.25], ["Cr", "4a", 0, 0, 0], ["F", "4e", 0, 0.0913, 0.25], ["F", "8f", 0.0116, 0.3037, 0.969], ["F", "8f", 0.234, 0.0226, 0.6201]], "relaxed_in": "r²SCAN+U (U = 1 eV on Cr)", "starting_structure": "a guess, made by putting other elements into another crystal's structure, and relaxing or resizing it with learned potentials"}, "values": {"mean_charges_e": {"Yb": 2.03, "Cr": 1.89, "F": -0.78}, "mean_basin_volumes_Å3": {"Yb": 13.7, "Cr": 8.5, "F": 15.8}}, "ground_state": {"method": "r²SCAN+U", "program": "our DFT code", "energy_above_hull_meV_per_atom": 0, "magnetic_order": "antiferromagnetic"}, "notes_on_the_results": {"notes": ["The remaining notes are on the crystal's structure and ground state.", "The lowest calculated mixture of competing phases rests on the fitted energy of Cr, with which that metal's compounds are usually off by 0.1 eV for each of its atoms, and seldom by over 0.3. Alloys and other metal-rich compounds of Cr are left out in r²SCAN+U, and one of them might lower the mixture.", "The crystal comes out as a metal with its U, which suits insulators: a U favours moments, and an order of charges or orbitals that would open a gap can be missed."]}, "run_times": {"this_property": ["Our DFT code, r²SCAN+U single point with Bader charges, with its SCF unconverged (28 atoms, 240 k-points, spin-polarised): 29 min on 16 vCPUs (Intel Xeon).", "Our DFT code, r²SCAN+U single point with Bader charges (28 atoms, 240 k-points, spin-polarised): 51 min on 32 vCPUs (Intel Xeon).", "Together these used 35 vCPU-hours."]}}